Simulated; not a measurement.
{"formula": "(NH4)2Mn(SO4)F3", "space_group": "P2_1/c", "property": "relaxed structure and formation energy", "method": {"name": "r²SCAN+U+rVV10 (U = 1.7 eV on Mn)", "program": "dft", "known_error": "On molecular and organic crystals with hydrogen in our tests, none with a Hubbard U, it put 14 formation energies 0.1 eV per atom below their measured enthalpies, and made volumes 5% too small, on average. Its competing phases and elements may have used any of our builds. Put on one zero, their energies agreed within 0.13 meV per atom in nine of ten, but about one magnetic run in fifty ended in another state."}, "notes": ["The hull is built from a list of measured and predicted phases of these elements, in the same method. Most of those were relaxed by a learned potential and then loosely by DFT, which in a few left the potential's cell as it was.", "The energies of the metals with a U, and of O₂, F₂ and Cl₂, each have a shift that is fitted to measured formation enthalpies.", "In our tests on fluorides of Cr and Co, the method favoured the metal's higher valence by about 0.2 eV per metal atom, which bears on the energy above the hull.", "The formation energy leaves out zero-point energy, which matters with so much hydrogen, and in our tests those of compounds rich in N–H bonds lay 0.06 to 0.19 eV per atom below their measured enthalpies.", "A label such as N1 counts that element's sites, in the structure's order.", "Our list of phases has no other structure of this formula, so none was compared.", "In our tests on oxides, the gap in r²SCAN with a U missed measured ones by 0.5 eV on average, and was about as often too wide as too narrow.", "r²SCAN+U+rVV10 can choose the wrong magnetic order, or give one to a crystal that really has none."], "caution": "Some of these results are doubtful; see the notes after them.", "values": {"formation_energy_eV_per_atom": -1.343, "energy_above_hull_meV_per_atom": 1, "band_gap_eV": 2.22, "gap_is_direct": false, "least_direct_gap_eV": 2.26, "density_g_per_cm3": 2.3, "volume_Å3_per_atom": 9.28, "magnetic_order": "antiferromagnetic", "kind_of_order_is_decided_in_this_method": true, "net_moment_μB_per_formula_unit": 0.0, "dimensions_of_bonding": 1, "is_polar": false, "nearest_neighbours_Å": {"N–H": 1.02, "S–O": 1.46, "Mn–F": 1.8, "H–F": 1.91}, "neighbours": {"N1 and N2": "4 H at 1.02 to 1.03 Å", "H1, H2, H3, H6, H7 and H8": "1 N at 1.03 Å, facing 1 O at 1.78 to 1.88 Å (N–H···O 160 to 175°)", "H4 and H5": "1 N at 1.02 Å, facing 1 F at 1.91 to 1.98 Å (N–H···F 145 to 152°)", "Mn1": "4 F (2 at 1.80 and 2 at 1.97 Å) and 2 O at 2.13 Å [MnF₄O₂ octahedron]", "Mn2": "4 F (2 at 1.81 and 2 at 2.12 Å) and 2 O at 2.00 Å [MnF₄O₂ octahedron, uneven bonds]", "S": "4 O (2 at 1.46, 1 at 1.49 and 1 at 1.51 Å)", "O1 and O4": "1 S at 1.49 to 1.51 Å and 1 Mn at 2.00 to 2.13 Å (S–O–Mn 129°)", "O2 and O3": "1 S at 1.46 Å", "F1 and F3": "1 Mn at 1.80 to 1.81 Å", "F2": "1 H at 1.91 Å (bonded to another atom) and 2 Mn at 1.97 and 2.12 Å (Mn–F–Mn 128°)"}, "shortest_distances_of_other_pairs_Å": {"Mn–Mn": 3.67}, "lowest_mixture_of_other_formulas": [{"formula": "(NH4)3(HSO4)(SO4)", "space_group": "P2/c", "share_of_atoms": 0.456, "formation_energy_eV_per_atom": -0.989, "structure_is_from": "the Materials Project"}, {"formula": "NH4HF2", "space_group": "Pmna", "share_of_atoms": 0.21, "formation_energy_eV_per_atom": -1.176, "structure_is_from": "the Materials Project"}, {"formula": "MnF2", "space_group": "Pbcn", "share_of_atoms": 0.158, "formation_energy_eV_per_atom": -2.944, "structure_is_from": "the Materials Project"}, {"formula": "NH4(H2SO4)(HSO4)", "space_group": "P2_1/c", "share_of_atoms": 0.158, "formation_energy_eV_per_atom": -1.145, "structure_is_from": "the Materials Project"}, {"formula": "N2", "share_of_atoms": 0.018}], "energy_above_that_mixture_meV_per_atom": 1}, "structure": {"cell": {"a": 7.345, "b": 11.012, "c": 8.724, "beta": 91.79}, "sites": [["N", "4e", 0.1821, 0.1849, 0.329], ["N", "4e", 0.3103, 0.6837, 0.8262], ["H", "4e", 0.052, 0.1541, 0.3479], ["H", "4e", 0.1773, 0.2229, 0.8126], ["H", "4e", 0.236, 0.6614, 0.9201], ["H", "4e", 0.2292, 0.1416, 0.2344], ["H", "4e", 0.2552, 0.6455, 0.7288], ["H", "4e", 0.2623, 0.165, 0.4242], ["H", "4e", 0.3176, 0.7763, 0.816], ["H", "4e", 0.4408, 0.6504, 0.843], ["Mn", "2a", 0, 0, 0], ["Mn", "2b", 0.5, 0, 0], ["S", "4e", 0.2503, 0.4996, 0.1954], ["O", "4e", 0.1107, 0.0606, 0.7901], ["O", "4e", 0.1659, 0.5957, 0.1017], ["O", "4e", 0.3408, 0.0922, 0.6037], ["O", "4e", 0.3893, 0.5601, 0.3018], ["F", "4e", 0.0334, 0.6576, 0.4516], ["F", "4e", 0.2425, 0.0039, 0.1021], ["F", "4e", 0.4728, 0.1569, 0.9429]], "relaxed_in": "r²SCAN+U+rVV10 (U = 1.7 eV on Mn)", "before_relaxation": {"source": "a measured one from the Crystallography Open Database", "space_group": "P2_1/c", "cell": {"a": 7.299, "b": 11.157, "c": 8.813, "beta": 91.51}, "sites": [["N", "4e", 0.1936, 0.1862, 0.3309], ["N", "4e", 0.3005, 0.6853, 0.8279], ["H", "4e", 0.088, 0.169, 0.345], ["H", "4e", 0.205, 0.245, 0.815], ["H", "4e", 0.235, 0.67, 0.907], ["H", "4e", 0.24, 0.149, 0.264], ["H", "4e", 0.25, 0.645, 0.76], ["H", "4e", 0.251, 0.163, 0.408], ["H", "4e", 0.288, 0.743, 0.803], ["H", "4e", 0.399, 0.663, 0.838], ["Mn", "2a", 0, 0, 0], ["Mn", "2b", 0.5, 0, 0], ["S", "4e", 0.2512, 0.5002, 0.1979], ["O", "4e", 0.109, 0.0562, 0.792], ["O", "4e", 0.1722, 0.5966, 0.1074], ["O", "4e", 0.3363, 0.092, 0.6075], ["O", "4e", 0.3929, 0.5558, 0.3026], ["F", "4e", 0.0288, 0.656, 0.4541], ["F", "4e", 0.2425, 0.003, 0.0999], ["F", "4e", 0.4761, 0.1555, 0.9474]]}}, "measured": ["The calculation began from the structure of COD 1536689 (Klein and Massa, Zeitschrift für anorganische und allgemeine Chemie 628, 1168, 2002)."], "notes_on_the_results": {"notes": ["DFT reaches this structure both by itself and after a learned potential has taken the relaxation's first steps. No distortion of lower symmetry was looked for, except any that an order of spins or orbitals brings, so the crystal may be unstable against one.", "Through its 2 O and 4 F, each Mn shares corners with 2 Mn (Mn–F–Mn 128°) and 2 S. Through its 4 O, S shares corners with 2 Mn. That count leaves out N.", "The strongest bonds, judged by their lengths, form chains and separate NH₄ groups, and the shortest contact between those is H–O at 1.78 Å. Between atoms other than H it is N–O at 2.80 Å.", "The formation energy is relative to N₂ molecules, H₂ molecules, Mn's fitted energy, orthorhombic S₈, O₂'s fitted energy and F₂'s fitted energy.", "The MnF₂ in the mixture lies 3 meV per atom below its usual form, which is in space group P4_2/mnm (COD 9007535).", "The relaxed crystal is itself among the listed phases, one from the Materials Project, and the Materials Project or the COD lists a sample in its space group.", "Occupations of the d shells' natural orbitals, out of 1 for each spin, with U = 1.7 eV on Mn: Mn1, majority 1.00, 0.99 × 3, 0.36 and minority 0.22, 0.13, 0.09, 0.08, 0.05; Mn2, majority 1.00, 0.99 × 3, 0.38 and minority 0.23, 0.12, 0.09, 0.08, 0.05.", "The electrons with a U may settle in several states, and this is the lowest that a search found in this cell.", "The band gap is indirect, from the zone-boundary point k = (0.5, 0, 0) to Γ. The least direct gap lies at the zone-boundary point k = (0.5, 0.5, 0). Here k is in the reciprocal axes of the conventional cell."]}, "run_times": {"relaxation_and_ground_state": ["The learned potential PET-OMat, first guess at the structure, which DFT may not use (76 atoms): 20 s on 4 vCPUs (AMD EPYC).", "r²SCAN+U+rVV10 single point, 22 runs (spin-polarised): from 13 s (76 atoms, 12 k-points) to 41 s (152 atoms, 8 k-points, light settings) on 16 vCPUs (AMD EPYC), summing to 8.5 min.", "r²SCAN+U+rVV10 search for the lowest filling of the orbitals, 3 runs (76 atoms, 4 k-points, spin-polarised, light settings): 27 to 65 s each on 16 vCPUs (AMD EPYC), summing to 2.6 min.", "r²SCAN+U+rVV10 relaxation, 5 runs (76 atoms, spin-polarised): from 51 s (12 k-points, 11 steps) to 2.9 min (60 k-points, 9 steps) on 16 vCPUs (AMD EPYC), summing to 8.4 min.", "r²SCAN+U+rVV10 single point with band energies, 2 runs (76 atoms, 60 k-points, spin-polarised): 1.7 min (bands at 37 k-points) and 1.7 min (bands at 63 k-points) on 16 vCPUs (AMD EPYC).", "Together these used 6.1 vCPU-hours."]}}